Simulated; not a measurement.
{"formula": "Mn2SnS4", "space_group": "P2/m", "property": "plasma frequency and Fermi velocity", "method": {"name": "r²SCAN", "program": "The DFT code and BoltzTraP2 26.3.1", "known_error": "In our tests on 28 metals, its plasma frequencies missed the measured ones by 13% in the median and were mostly too high, most of all in the magnets Fe and FeSn, at 1.7 and 2.6 times the measured."}, "notes": ["BoltzTraP2 interpolated the bands from 2945 irreducible k-points. The sums over the Fermi surface are at 300 K, without spin–orbit coupling. The plasma frequency is Drude's, unscreened. All electrons are taken to have one mean free path λ, which isn't calculated. Correlations that make electrons heavier are left out.", "These are the figures of the magnetic order that is given, and can change much with that order.", "The remaining notes are on the crystal's structure and ground state.", "Without a U, r²SCAN can turn an insulating sulfide or selenide with moments into a metal, as r²SCAN did GaV₄S₈ in our tests, though most such metals had no gap in HSE06 either.", "r²SCAN can give a metal moments that are too large, or that the real one lacks, and can choose the wrong order."], "values": {"plasma_frequency_eV": 2.11, "rms_fermi_velocity_1e5_m_per_s": 4.21, "resistivity_times_mean_free_path_1e-16_ohm_m2": 52.9, "lowest_plasma_frequency_eV": 1.91, "highest_plasma_frequency_eV": 2.22, "resistivity_times_mean_free_path_along_best_axis_1e-16_ohm_m2": 47.0, "resistivity_times_mean_free_path_along_worst_axis_1e-16_ohm_m2": 61.5, "spin_polarisation_of_current_percent": 42}, "structure": {"cell": {"a": 6.29, "b": 3.601, "c": 6.641, "beta": 108.09}, "sites": [["Mn", "1a", 0, 0, 0], ["Mn", "1e", 0.5, 0.5, 0], ["Sn", "1f", 0, 0.5, 0.5], ["S", "2m", 0.2648, 0, 0.7654], ["S", "2n", 0.2222, 0.5, 0.2028]], "relaxed_in": "r²SCAN", "starting_structure": "a calculated one from the Materials Project"}, "ground_state": {"method": "r²SCAN", "program": "dft", "energy_above_hull_meV_per_atom": 106, "magnetic_order": "ferromagnetic"}, "notes_on_the_results": {"notes": ["The plasma frequency is 2.22 eV along b, 2.20 at 9° from the normal to the ab plane and 1.91 at 9° from a, with a root mean square of 2.11.", "The resistivity times λ is 47.0 × 10⁻¹⁶ Ω m² along b, 52.0 at 18° from [101] and 61.5 at 15° from [10−1], with a harmonic mean of 52.9.", "The mean plasma frequency is 1.78 eV for the majority spin and 1.14 eV for the minority spin, which add in squares. In these sums the two spins have 0.16 and 0.04 states per eV and atom, with root-mean-square velocities of 3.96 and 5.12 × 10⁵ m/s. With one relaxation time, the current's spin polarisation is 42%, in favour of the majority spin.", "The remaining notes are on the crystal's structure and ground state.", "Another structure of this formula, one from the Materials Project in space group Cmmm, lies 86 meV per atom below the crystal."]}, "run_times": {"this_property": ["r²SCAN single point with band energies, 11 runs (7 atoms, 768 k-points, spin-polarised): from 19 s (bands at 144 k-points) to 36 s (bands at 736 k-points) on 16 vCPUs (AMD EPYC), summing to 4.8 min.", "BoltzTraP2, band interpolation and Boltzmann transport, 4 runs (7 atoms): from 4 s (6 bands, 144 irreducible k-points) to 53 s (6 bands, 2,945 irreducible k-points) on 4 vCPUs, summing to 69 s.", "Together these used 81 vCPU-minutes."]}}